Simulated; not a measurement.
{"subject": "Segregation of Sn to the coincidence interface of Mo(110) with Ru(0001)", "series": ["Guests at the coincidence interface of Mo(110) with Ru(0001), in which the guest changes", "Sn at the interfaces of Mo (bcc), in which the other material or the faces that meet changes"], "method": "Plane-wave PAW r²SCAN, at a cutoff of 450 eV, with no spin–orbit coupling, zero-point energy or entropy. The periodic cell has 154 sites and one guest for every 1.05 nm² of the interface, 9.5 Å from its images. Its size is fixed, and its second interface, whose atoms are held, is 13.3 Å away across the Mo. The learned potential PET-MAD proposed forms at the interface from 33 starts. r²SCAN relaxed 7 of those forms, mostly the likeliest to be lowest. The perfect crystal, in a cell of 128 sites, was searched likewise. The starts had the guest both on sites and in holes, and an atom that it replaces goes to the perfect crystal. A guest beside a vacancy wasn't tried, and a large one may lie lower there. Nor was it tried on the sites of the Ru or inside that, where it may lie lower. Relaxations ran to 0.015 eV/Å, looser than the program's default, on 4 k-points with a Gaussian smearing of 0.25 eV. Each energy is a single point on 24 k-points, at a smearing of 0.15 eV, with a search for lower electronic states, extrapolated to no smearing. In those the program solves a few k-points and interpolates to the rest, which isn't its default, and the search's trials take a coarser mesh. The other cells' meshes are about as dense. The other methods are such single points on r²SCAN's lowest structures, scaled to their own volume of Mo: PBEsol (360 eV, lengths × 0.9932) and RPBE (360 eV, lengths × 1.008). Neighbours are an element's atoms up to 1.25 times as far as its nearest. A segregation energy is a form's energy less that of the guest's lowest form in the perfect crystal, so a negative one means that the interface binds it. Whether the guest would dissolve or precipitate isn't tested.", "known_errors": "In our tests on 6 cases at interfaces, twice the area moved the lowest segregation energy by 0.04 eV on average (8% of the mean size, and at most 0.11 eV), and the change in the work of separation by 0.07 eV on average (8% of the mean size, and at most 0.18 eV). Harder searches on other potentials found a form over 0.05 eV lower, in the bulk or at the interface, in none of 20 random cases, and on the faces in 4 of 20. None of those tests had a compound wire or SiO2. ", "lab_check": "Too few measurements could be compared to pass or fail our segregation energies at interfaces. Against the only one, a loosely measured enthalpy at Al's interface with Al₂O₃, r²SCAN bound the guest too weakly, by 57% of the measured size.", "clean_interface": {"method": "r²SCAN", "surface_cells_of_wire_and_partner": [15, 16], "angle_between_their_shortest_lattice_vectors_deg": 24.7, "wire_strain_percent": 0, "partner_principal_strains_percent": [3.0, 0.9], "wire_thickness_A": 13.3, "partner_thickness_A": 8.6, "wire_atoms_in_a_full_layer": 15, "wire_atoms_added_at_the_interface": 0, "wires_outer_layers": [{"atoms": 15, "spacing_from_the_partners_first_layer_A": 2.27}], "pairs_across_the_interface": {"Mo-Ru": {"shortest_A": 2.43, "within_3.6_A": {"pairs_per_nm2": 51.3, "mean_A": 2.94}}}, "work_of_separation_J_m2": 4.95, "work_of_parting_one_layer_within_the_wire_J_m2": 5.99, "found_by": "learned potentials' searches over translations and the number of the wire's atoms, with the lowest forms relaxed in r²SCAN. The orientation and termination were chosen, and the interface was kept sharp."}, "in_the_perfect_crystal": [{"form": "in place of Mo", "r²SCAN": {"site_without_the_guest": {"neighbours": "14 Mo at a mean 2.91 Å", "Voronoi_volume_A3": 15.6}, "guest_to_neighbours_A": {"Mo": [2.8, 2.8, 2.8, 2.8, 2.8, 2.8, 2.8, 2.8, 3.14, 3.14, 3.14, 3.14, 3.14, 3.14]}, "guest_Voronoi_volume_A3": 16.5, "largest_move_of_the_host_A": 0.07, "guest_Bader_charge_e": -0.22}}], "at_the_interface": [{"form": "in place of Mo, 1.1 Å from the plane", "such_places_per_nm2": 1.9, "r²SCAN": {"site_without_the_guest": {"neighbours": "1 Ru at a mean 2.43 Å and 10 Mo at a mean 2.90 Å", "Voronoi_volume_A3": 15.9}, "guest_to_neighbours_A": {"Ru": [2.55], "Mo": [2.73, 2.78, 2.79, 2.83, 2.85, 2.87, 3.06, 3.06, 3.11, 3.19]}, "guest_Voronoi_volume_A3": 17.0, "largest_move_of_the_host_A": 0.13, "guest_Bader_charge_e": -0.05, "segregation_energy_eV": -0.47}}, {"form": "in place of Mo, 1.2 Å from the plane", "such_places_per_nm2": 0.95, "r²SCAN": {"site_without_the_guest": {"neighbours": "3 Ru at a mean 2.78 Å and 10 Mo at a mean 2.89 Å", "Voronoi_volume_A3": 15.6}, "guest_to_neighbours_A": {"Ru": [2.6, 2.92, 2.92], "Mo": [2.77, 2.83, 2.83, 2.84, 2.87, 2.88, 2.97, 3.14, 3.14, 3.24]}, "guest_Voronoi_volume_A3": 16.6, "largest_move_of_the_host_A": 0.11, "guest_Bader_charge_e": 0.01, "segregation_energy_eV": -0.44}}, {"form": "in place of Mo, 1.1 Å from the plane", "such_places_per_nm2": 1.9, "r²SCAN": {"site_without_the_guest": {"neighbours": "3 Ru at a mean 2.82 Å and 10 Mo at a mean 2.91 Å", "Voronoi_volume_A3": 15.8}, "guest_to_neighbours_A": {"Ru": [2.64, 2.73, 3.21], "Mo": [2.79, 2.79, 2.81, 2.83, 2.9, 2.9, 3.08, 3.14, 3.17, 3.18]}, "guest_Voronoi_volume_A3": 16.8, "largest_move_of_the_host_A": 0.1, "guest_Bader_charge_e": 0.02, "segregation_energy_eV": -0.42}}, {"form": "in place of Mo, 1.1 Å from the plane (the roomiest site)", "such_places_per_nm2": 0.95, "r²SCAN": {"site_without_the_guest": {"neighbours": "1 Ru at a mean 2.43 Å and 10 Mo at a mean 2.90 Å", "Voronoi_volume_A3": 15.9}, "guest_to_neighbours_A": {"Ru": [2.54], "Mo": [2.73, 2.79, 2.8, 2.81, 2.87, 2.87, 3.03, 3.09, 3.1, 3.23]}, "guest_Voronoi_volume_A3": 16.9, "largest_move_of_the_host_A": 0.14, "guest_Bader_charge_e": -0.05, "segregation_energy_eV": -0.4}}, {"form": "in place of Mo, 1.1 Å from the plane", "such_places_per_nm2": 1.9, "r²SCAN": {"site_without_the_guest": {"neighbours": "3 Ru at a mean 2.77 Å and 10 Mo at a mean 2.90 Å", "Voronoi_volume_A3": 15.5}, "guest_to_neighbours_A": {"Ru": [2.65, 2.75, 2.95], "Mo": [2.8, 2.8, 2.82, 2.83, 2.86, 2.87, 3.06, 3.15, 3.19, 3.23]}, "guest_Voronoi_volume_A3": 16.6, "largest_move_of_the_host_A": 0.12, "guest_Bader_charge_e": 0.02, "segregation_energy_eV": -0.36}}, {"form": "in place of Mo, 1.1 Å from the plane", "such_places_per_nm2": 1.9, "r²SCAN": {"site_without_the_guest": {"neighbours": "2 Ru at a mean 2.72 Å and 10 Mo at a mean 2.90 Å", "Voronoi_volume_A3": 15.7}, "guest_to_neighbours_A": {"Ru": [2.56, 2.98, 3.16], "Mo": [2.76, 2.76, 2.82, 2.84, 2.85, 2.87, 3.08, 3.09, 3.2, 3.25]}, "guest_Voronoi_volume_A3": 16.8, "largest_move_of_the_host_A": 0.14, "guest_Bader_charge_e": -0.01, "segregation_energy_eV": -0.33}}, {"form": "in place of Mo, 1.1 Å from the plane (the tightest site)", "such_places_per_nm2": 1.9, "r²SCAN": {"site_without_the_guest": {"neighbours": "3 Ru at a mean 2.77 Å and 10 Mo at a mean 2.89 Å", "Voronoi_volume_A3": 15.3}, "guest_to_neighbours_A": {"Ru": [2.65, 2.81, 2.89], "Mo": [2.77, 2.78, 2.79, 2.8, 2.82, 2.84, 3.12, 3.21, 3.22, 3.22]}, "guest_Voronoi_volume_A3": 16.4, "largest_move_of_the_host_A": 0.14, "guest_Bader_charge_e": -0.02, "segregation_energy_eV": -0.3}}], "lowest_form": {"segregation_energy_eV": {"r²SCAN": -0.47, "PBEsol": -0.46, "RPBE": -0.46}, "agreement": "The methods agree on the sign. In r²SCAN, PBEsol and RPBE the interface binds the guest. They span 0.01 eV, or 2% of the largest."}, "cohesion": {"method": "The cell is parted between its two materials by 13 Å of vacuum, with a dipole correction, and relaxed. The change in the work of separation is the guest's energy on the faces less that in its lowest form at the interface (Rice and Wang's measure), so a positive one strengthens it and a negative one embrittles it. This is ideal brittle parting, with no plasticity, and it matters only as far as the guest gathers there. r²SCAN relaxed 3 of the potential's forms on the faces. The two materials stay joined at the cell's second interface.", "lab_check": "This sort missed its lab check, of the sign of a guest's effect on adhesion. With the guest in the lowest form that counted on either face, r²SCAN (in some cases r²SCAN+rVV10) had the right sign in 12 of 13 cases where it lowers a measured adhesion, and in 6 of 11 where it raises one (3 of 11 before we found values on oxides' faces unsound, and stopped counting them). With the guest kept on the wire's face those were 9 of 13 and 9 of 11. Most of the measurements are loose, and a bare face can be far more reactive than a real one.", "with_the_guest_on_the_face_of_the_wire": {"form": "in place of Mo, 0.5 Å beyond the outermost plane of the face of Mo", "r²SCAN": {"site_without_the_guest": {"neighbours": "10 Mo at a mean 2.87 Å"}, "guest_off_that_site_A": 0.51, "guest_to_neighbours_A": {"Mo": [2.87, 2.87, 2.87, 2.87, 3.09, 3.09, 3.18, 3.18, 3.42, 3.43]}, "largest_move_of_the_host_A": 0.1, "guest_Bader_charge_e": -0.3, "change_in_work_function_eV": -0.01, "segregation_energy_eV": -2.4}, "change_in_work_of_separation_eV_per_guest": {"r²SCAN": -1.93, "PBEsol": -1.9, "RPBE": -1.86}, "at_this_coverage": {"r²SCAN": {"J_m2": -0.29, "percent_of_the_clean_work": -5.9}}, "agreement": "The methods agree on the sign. In r²SCAN, PBEsol and RPBE it lowers the work of separation of the interface. They span 0.07 eV, or 4% of the largest."}, "with_the_guest_on_the_face_of_the_other_material": {"form": "added, 2.1 Å beyond the outermost plane of the face of Ru", "r²SCAN": {"guest_to_neighbours_A": {"Ru": [2.68, 2.68, 2.69]}, "largest_move_of_the_host_A": 0.12, "guest_Bader_charge_e": 0.32, "change_in_work_function_eV": -0.1, "segregation_energy_eV": -1.9}, "change_in_work_of_separation_eV_per_guest": {"r²SCAN": -1.42, "PBEsol": -1.39, "RPBE": -1.46}, "at_this_coverage": {"r²SCAN": {"J_m2": -0.22, "percent_of_the_clean_work": -4.4}}, "agreement": "The methods agree on the sign. In r²SCAN, PBEsol and RPBE it lowers the work of this parting, which isn't the easiest. They span 0.07 eV, or 5% of the largest."}}, "structure": {"about": "The lowest form at the interface, relaxed in r²SCAN, in Å, from the guest outwards. The interface is normal to z.", "cell": [[-5.457, -7.718, 0.0], [11.824, -2.573, 0.0], [-0.055, -0.078, 21.991]], "atoms": "Sn 0.00 0.00 0.00; Ru 0.48 0.15 2.49; Mo -0.88 -1.30 -2.24; Mo 0.98 1.34 -2.23; Mo -2.79 0.01 0.05; Mo 1.05 -2.63 0.07; Mo -0.88 2.71 0.09; Mo 2.87 0.00 0.08; Mo -1.74 -2.52 0.07; Mo -1.75 1.30 -2.15; Mo 1.87 -1.25 -2.15; Mo 1.88 2.58 0.04; Ru -2.09 -0.97 2.37; Ru -1.88 1.68 2.28; Ru 0.11 -2.62 2.37; Ru 0.66 2.89 2.35; Ru 2.61 -1.47 2.34; Ru 2.91 1.34 2.31; Mo -3.57 2.55 0.07; Mo -3.60 -1.26 -2.17; Mo 0.05 -3.83 -2.18; Mo 0.04 0.03 -4.41; Mo 0.04 3.89 -2.18; Mo 3.69 -2.55 0.09; Mo 3.70 1.31 -2.17; Ru -1.17 0.31 4.47; Ru 1.08 -1.34 4.47; Ru 1.37 1.49 4.46; Ru -4.31 0.66 2.32; Ru -2.39 -3.74 2.23; Mo -2.69 0.04 -4.40; Mo -2.67 -3.83 -2.18; Mo -4.51 1.32 -2.16; Mo 0.97 -2.55 -4.40; Mo -0.87 2.61 -4.40; Mo -4.46 -2.65 0.06; Mo -2.68 3.89 -2.17; Mo 2.78 0.03 -4.40; Mo 2.79 -3.83 -2.17; Mo 4.54 2.61 0.06; Mo 4.62 -1.26 -2.16; Ru -1.65 4.40 2.40; Ru -1.43 -2.45 4.50; Ru 2.50 -4.15 2.26; Mo -1.78 -2.55 -4.41; Mo -5.44 0.00 0.08; Mo 1.87 2.60 -4.40; Ru -0.95 3.00 4.50; Mo 5.58 0.11 0.06; Ru -4.64 -1.98 2.39; Ru 5.08 -0.47 2.37; Ru 3.56 -0.18 4.46; Ru -3.64 -0.78 4.46; Ru -4.20 3.43 2.35; Ru -3.43 1.96 4.46; Ru 0.89 -4.03 4.43; Mo -3.58 2.60 -4.38; Mo 3.68 -2.53 -4.38; Ru 3.39 -2.88 4.47; Ru 3.87 2.58 4.45; Ru 5.52 2.34 2.35; Ru 0.45 0.18 6.55; Mo -4.51 -2.54 -4.39; Mo -6.31 -1.26 -2.16; Mo -0.87 -1.25 -6.62; Mo 0.94 1.32 -6.63; Mo 4.59 2.60 -4.40; Ru -3.91 -3.52 4.45; Mo 6.42 1.32 -2.19; Ru -2.05 -1.00 6.55; Mo -5.41 0.03 -4.39; Mo -1.79 1.32 -6.62; Mo 1.86 -1.25 -6.62; Ru -1.86 1.72 6.54; Mo 5.51 0.03 -4.39; Ru 0.17 -2.63 6.56; Ru 0.64 2.90 6.55; Ru -3.23 4.67 4.45; Ru 2.66 -1.48 6.55; Ru -6.84 -0.56 2.35; Ru 2.98 1.28 6.51; Ru -5.93 0.75 4.46; Ru 6.07 0.90 4.44; Mo -7.22 -2.48 0.09; Mo 0.04 -3.82 -6.62; Mo -3.60 -1.26 -6.62; Mo 0.04 3.89 -6.62; Mo 3.68 1.32 -6.62; Mo 7.31 2.55 0.03; Ru -4.35 0.68 6.51; Ru -2.33 -3.74 6.53; Ru -6.19 -1.98 4.47; Ru -1.65 4.45 6.56; Ru 2.49 -4.16 6.50; Mo -4.51 1.32 -6.62; Mo -2.69 -3.83 -6.63; Mo 2.77 -3.82 -6.61; Mo -2.69 3.89 -6.62; Mo 4.59 -1.25 -6.62; Ru -4.56 -2.07 6.55; Ru 5.16 -0.40 6.52; Ru -4.15 3.37 6.54; Ru -1.09 0.26 8.65; Ru 0.99 -1.28 8.63; Mo -7.23 -2.54 -4.39; Mo 0.03 0.03 -8.83; Ru 5.45 2.38 6.54; Ru 1.46 1.51 8.61; Mo 7.33 2.60 -4.39; Ru -1.42 -2.47 8.73; Mo 0.95 -2.53 -8.83; Mo -6.33 -1.25 -6.62; Mo -2.71 0.03 -8.85; Mo -0.88 2.60 -8.84; Mo 2.76 0.05 -8.85; Ru -0.95 2.99 8.73; Mo 6.41 1.32 -6.62; Ru -3.62 -0.69 8.61; Mo -1.79 -2.54 -8.84; Ru 3.61 -0.20 8.65; Mo 1.85 2.60 -8.85; Ru -6.85 -0.54 6.55; Ru -3.44 2.00 8.70; Ru 0.94 -4.04 8.63; Ru 3.44 -2.84 8.77; Ru 3.93 2.57 8.70; Mo 3.67 -2.53 -8.83; Mo -3.61 2.61 -8.85; Ru -3.95 -3.51 8.65; Mo -4.52 -2.54 -8.84; Mo 4.58 2.61 -8.85; Ru -3.22 4.69 8.63; Mo -5.42 0.04 -8.84; Mo 5.50 0.05 -8.84; Ru -5.95 0.76 8.65; Ru 6.05 0.85 8.60; Ru -6.09 -2.07 8.63; Mo 0.80 1.19 10.92; Mo -0.92 -1.30 10.95; Mo -1.87 1.27 10.91; Mo 1.88 -1.32 10.93; Mo 3.58 1.24 10.90; Mo -0.02 3.85 10.95; Mo -0.06 -3.88 10.94; Mo -3.70 -1.42 10.92; Mo -7.25 -2.53 -8.83; Mo 7.31 2.62 -8.82; Mo 2.72 3.81 10.91; Mo -4.58 1.23 10.90; Mo -2.74 3.80 10.94; Mo 4.54 -1.29 10.93; Mo 2.68 -3.93 10.93; Mo -6.43 -1.24 10.93; Mo 6.40 1.34 10.94"}, "run_times": ["relaxations with the learned potential PET-MAD, which propose the guest's sites, 3 runs (128 to 154 atoms): 94 to 266 s each on 16 vCPUs (AMD EPYC).", "r²SCAN relaxation, 13 runs (128 to 154 atoms): 177 to 1,599 s each on 8 vCPUs (AMD EPYC, Intel Xeon).", "r²SCAN single point, with a search for lower electronic states, in the DFT code, 2 runs (128 to 154 atoms): 340 to 1,393 s each on 16 vCPUs (AMD EPYC).", "r²SCAN single point, with a search for lower electronic states, in the DFT code, 10 runs (128 to 155 atoms): 39 to 116 s each on one H100.", "PBEsol stresses of the perfect crystal, for its lattice, in the DFT code (1 atoms): 5 s on 16 vCPUs (AMD EPYC).", "PBEsol single point, with a search for lower electronic states, in the DFT code, 2 runs (128 to 154 atoms): 230 to 605 s each on 16 vCPUs (Intel Xeon).", "PBEsol single point, with a search for lower electronic states, in the DFT code (128 atoms): 25 s on one H200.", "RPBE stresses of the perfect crystal, for its lattice, in the DFT code (1 atoms): 4 s on 16 vCPUs (AMD EPYC).", "RPBE single point, with a search for lower electronic states, in the DFT code, 2 runs (128 to 154 atoms): 243 to 1,498 s each on 16 vCPUs (Intel Xeon).", "RPBE single point, with a search for lower electronic states, in the DFT code (128 atoms): 15 s on one H200.", "PBEsol single point, with a search for lower electronic states, in the DFT code, 4 runs (154 to 155 atoms): 26 to 54 s each on one H100.", "RPBE single point, with a search for lower electronic states, in the DFT code, 4 runs (154 to 155 atoms): 35 to 45 s each on one H100.", "r²SCAN relaxation (154 atoms): 15 s on one H200.", "r²SCAN relaxation, 4 runs (154 to 155 atoms): 18 to 19 s each on one H100.", "r²SCAN single point, with a search for lower electronic states, in the DFT code (154 atoms): 91 s on one H200."]}